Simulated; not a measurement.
{"formula": "Sr2PdIn2Sn4", "space_group": "I4/mmm", "property": "Mössbauer parameters", "of": {"nucleus": "119Sn"}, "method": {"name": "r²SCAN", "program": "dft", "known_error": "In our tests its isomer shifts missed 27 measured ones by 0.12 mm/s on average, and its splittings were typically a quarter off, and too large for tin(II)."}, "notes": ["The parameters are for atoms at rest. Velocities are for the γ ray of 23.87 keV. The splitting has the sign of eQVzz, for the excited level's tabulated quadrupole moment Q of −132 mb (Stone, IAEA, INDC(NDS)-0833, 2021).", "The isomer shift is against CaSnO₃ or SnO₂, from the density at the nucleus by a straight line that is fitted to the measured shifts of 27 sites. How well it ranks similar crystals hasn't been tested.", "Spin–orbit coupling is left out, which can move the gradients at and beside In and Sn. In our tests it moved some heavy elements' by next to nothing, and Bi's in Bi₂Se₃ by over half."], "structure": {"cell": {"a": 7.106, "c": 9.722}, "sites": [["Sr", "4d", 0, 0.5, 0.25], ["Pd", "2a", 0, 0, 0], ["In", "4e", 0, 0, 0.28], ["Sn", "8h", 0.2726, 0.2726, 0]], "relaxed_in": "r²SCAN", "starting_structure": "a calculated one from the Alexandria database"}, "values": {"sites": {"Sn": {"isomer_shift_mm_per_s": 2.38, "quadrupole_splitting_mm_per_s": 0.43, "Vzz_1e21_V_per_m2": -5.21, "asymmetry": 0.06, "Vzz_axis": "along c"}}}, "ground_state": {"method": "r²SCAN", "program": "dft", "energy_above_hull_meV_per_atom": 108, "magnetic_order": "none"}, "notes_on_the_results": {"notes": ["At Sn, a coarser mesh of k-points changes the quadrupole splitting by 0.03 mm/s.", "By Löwdin's projections, Sn's valence shell holds 1.45 s and 2.55 p electrons, of which the p orbital along the axis of Vzz holds 0.90 electrons, and the two across it 0.83 each on average. These counts move charge from anions to cations, so they compare only between sites with like neighbours, and to about 0.03 electron. In our tests an imbalance of under 0.2 electron followed the gradient poorly. In a few test crystals an s electron was worth about +3.6 mm/s of shift, and a p electron −0.4."]}, "run_times": {"this_property": ["r²SCAN single point with electric field gradients (9 atoms, 1,536 k-points): 21 s on 16 vCPUs (AMD EPYC).", "r²SCAN single point with electric field gradients (9 atoms, 9×9×9 k-mesh): 27 s on 4 vCPUs (AMD EPYC).", "r²SCAN single point (9 atoms, 7×7×7 k-mesh): 22 s on 4 vCPUs (AMD EPYC).", "Together these used 8.9 vCPU-minutes."]}}